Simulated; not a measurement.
{"pair": "H–O", "atomic_numbers": [1, 8], "series": ["Short-range repulsion between H and another atom", "Short-range repulsion between O and another atom"], "about": "The energy of two neutral atoms as they're pushed together, over that of the separate atoms in the same method. It sets how an ion scatters and slows in plasma etching, sputtering and implantation. Each value is that of the lowest electronic state found with the nuclei at rest. A real collision can be too fast to stay in that state, and can eject electrons, and in a solid the neighbours change the last few eV.", "method": "All-electron calculations in PySCF, spin-unrestricted, with scalar relativity (spin-free X2C), Gaussian nuclei, density fitting and no spin–orbit coupling. The basis is Dyall's uncontracted all-electron triple-zeta one, to which we added even-tempered diffuse functions, and d and f functions in its gaps. It has no counterpoise correction. Of the functionals, r²SCAN is the main one, and only ωB97M-V has a term for dispersion.", "search": "At each distance r²SCAN searched the spins and the numbers of filled σ, π, δ and φ orbitals, in the like double-zeta basis, with real orbitals and the symmetry C2v. It moved one electron at a time, tried the neighbouring distances' configurations and orbitals, and tried opposite spins on the two atoms. The other methods ranked up to twelve of its configurations within 2 eV of its lowest, in that basis. Its own lowest few and each of theirs were then run in the triple-zeta basis, where each method gives its lowest. They all start from r²SCAN's orbitals, so they can miss a state that it puts higher or lacks, as where Hartree–Fock would part the two spins further, or slide into another of the same symmetry. No solution's stability was tested, so one may be a saddle point, and too high. For each free atom, up to eight within 2 eV were run in every method. A d-block atom was also run from every high-spin filling of its s and d orbitals, and of their hybrids. Under about 100 eV, Hartree–Fock then made a like search of its own for the pair, and gives the lower of its two results. MP2 and CCSD(T) weren't run on that search's states.", "correlated_methods": "CCSD(T) is unrestricted MP2 in the triple-zeta basis, plus the difference between CCSD(T) and MP2 in the double-zeta one, without its highest empty orbitals. For the pair it's the lowest over the configurations that are lowest in r²SCAN, ωB97M-V or MP2. A run with an amplitude over 0.6 has broken down, and isn't counted, for the pair or for an atom. CCSD(T) also needs the same Hartree–Fock determinant in both bases. So under 100 eV it isn't given where a jump in the difference between their MP2 correlation energies suggests otherwise, as at about 0.2% of points. MP2 and CCSD(T) correlate all 9 electrons.", "formulas": "ZBL, Kr–C and Molière aren't calculations of this pair. They're the general screened Coulomb formulas that simulators of sputtering and implantation use, with the last two on Firsov's screening length, as in SDTrimSP's manual (Mutzke et al., report IPP 2019-02).", "numerical_checks": "A sample of 89 pairs was searched again, about twice as widely. Atoms with open d shells are the hardest to search, and there is one such atom in 39 of those pairs, and two in 14. Of the sample's 1845 distances, the second search was over 0.05 eV lower at 5 (at worst by 0.08 eV, for Mg–La at 2.2 Å, or 4% of its energy of 2.11 eV), and the first at 4 (at worst by 0.12 eV, for Br–Zr at 2 Å, or 7.1% of its energy of -1.67 eV). At 24 test geometries of 12 pairs, a much finer grid, exact integrals on the same density, and dropping fewer nearly dependent functions each moved r²SCAN's repulsion by at most 0.004 eV, and at most 0.7%.", "lab_check": "This sort of pair hasn't been checked against measurements, which we have only for pairs of noble gases. Pairs of noble gases missed our check against 26 curves of 14 pairs, which were fitted to the scattering of fast beams between 1954 and 1974, and mostly come from one review (Leonas, Sov. Phys. Usp. 15, 266 (1973)). At the middles of those curves, from 0.4 to 78 eV, r²SCAN's closest approach is off by a mean 5.4% (the mark was 5%, the signed mean is +3.7% and the worst 13%), CCSD(T)'s by 5.4% and the ZBL formula's by 9.7%. In its changes between pairs, of a mean 0.61 Å, r²SCAN is off by 21% (the mark was a third), with the right sign in 219 of the 222 over 0.1 Å.", "free_atoms_in_r²SCAN": {"H": {"spin": 1, "highest_filled_level_eV": -8.03}, "O": {"spin": 2, "highest_filled_level_eV": -7.9}}, "energies_eV": [{"distance_Å": 0.05, "r²SCAN": 1738.0, "LDA": 1738.8, "PBE0": 1738.3, "ωB97M-V": 1737.9, "Hartree–Fock": 1739.9, "MP2": 1738.2, "CCSD(T)": 1738.3, "ZBL": 1713.1, "Kr–C": 1801.5, "Molière": 1719.9}, {"distance_Å": 0.07, "r²SCAN": 1125.7, "LDA": 1126.1, "PBE0": 1126.0, "ωB97M-V": 1125.7, "Hartree–Fock": 1127.7, "MP2": 1125.9, "CCSD(T)": 1126.1, "ZBL": 1103.4, "Kr–C": 1175.2, "Molière": 1118.1}, {"distance_Å": 0.1, "r²SCAN": 690.5, "LDA": 690.5, "PBE0": 690.8, "ωB97M-V": 690.7, "Hartree–Fock": 692.6, "MP2": 690.8, "CCSD(T)": 691.0, "ZBL": 669.2, "Kr–C": 723.4, "Molière": 688.2}, {"distance_Å": 0.125, "r²SCAN": 498.7, "LDA": 498.4, "PBE0": 499.0, "ωB97M-V": 499.0, "Hartree–Fock": 500.8, "MP2": 499.1, "CCSD(T)": 499.2, "ZBL": 479.1, "Kr–C": 523.2, "Molière": 498.5}, {"distance_Å": 0.15, "r²SCAN": 375.9, "LDA": 375.6, "PBE0": 376.3, "ωB97M-V": 376.2, "Hartree–Fock": 378.1, "MP2": 376.4, "CCSD(T)": 376.5, "ZBL": 359.5, "Kr–C": 396.2, "Molière": 378.1}, {"distance_Å": 0.2, "r²SCAN": 229.4, "LDA": 229.1, "PBE0": 229.7, "ωB97M-V": 229.7, "Hartree–Fock": 231.5, "MP2": 229.8, "CCSD(T)": 229.9, "ZBL": 221.5, "Kr–C": 248.6, "Molière": 237.9}, {"distance_Å": 0.25, "r²SCAN": 146.9, "LDA": 146.6, "PBE0": 147.2, "ωB97M-V": 147.1, "Hartree–Fock": 148.7, "MP2": 147.2, "CCSD(T)": 147.3, "ZBL": 147.5, "Kr–C": 168.9, "Molière": 161.9}, {"distance_Å": 0.3, "r²SCAN": 96.02, "LDA": 95.78, "PBE0": 96.29, "ωB97M-V": 96.16, "Hartree–Fock": 97.71, "MP2": 96.3, "CCSD(T)": 96.39, "ZBL": 103.3, "Kr–C": 120.9, "Molière": 116.2}, {"distance_Å": 0.35, "r²SCAN": 63.16, "LDA": 62.95, "PBE0": 63.4, "ωB97M-V": 63.26, "Hartree–Fock": 64.73, "MP2": 63.39, "CCSD(T)": 63.47, "ZBL": 75.03, "Kr–C": 89.8, "Molière": 86.75}, {"distance_Å": 0.4, "r²SCAN": 41.33, "LDA": 41.12, "PBE0": 41.55, "ωB97M-V": 41.4, "Hartree–Fock": 42.82, "MP2": 41.52, "CCSD(T)": 41.6, "ZBL": 56.0, "Kr–C": 68.59, "Molière": 66.76}, {"distance_Å": 0.45, "r²SCAN": 26.55, "LDA": 26.32, "PBE0": 26.75, "ωB97M-V": 26.61, "Hartree–Fock": 27.99, "MP2": 26.72, "CCSD(T)": 26.79, "ZBL": 42.72, "Kr–C": 53.53, "Molière": 52.65}, {"distance_Å": 0.5, "r²SCAN": 16.42, "LDA": 16.15, "PBE0": 16.6, "ωB97M-V": 16.47, "Hartree–Fock": 17.84, "MP2": 16.57, "CCSD(T)": 16.64, "ZBL": 33.18, "Kr–C": 42.49, "Molière": 42.35}, {"distance_Å": 0.6, "r²SCAN": 4.583, "LDA": 4.219, "PBE0": 4.725, "ωB97M-V": 4.619, "Hartree–Fock": 6.007, "MP2": 4.704, "CCSD(T)": 4.768, "ZBL": 20.9, "Kr–C": 27.86, "Molière": 28.7}, {"distance_Å": 0.7, "r²SCAN": -1.05, "LDA": -1.509, "PBE0": -0.926, "ωB97M-V": -1.015, "Hartree–Fock": 0.428, "MP2": -0.936, "CCSD(T)": -0.882, "ZBL": 13.79, "Kr–C": 19.02, "Molière": 20.36}, {"distance_Å": 0.8, "r²SCAN": -3.588, "LDA": -4.136, "PBE0": -3.473, "ωB97M-V": -3.553, "Hartree–Fock": -2.027, "MP2": -3.469, "CCSD(T)": -3.427, "ZBL": 9.429, "Kr–C": 13.39, "Molière": 14.91}], "closest_approach": {"about": "The turning point of a head-on collision with that energy in the centre-of-mass frame, by interpolating each method's energies.", "values": [{"energy_eV": 1, "distance_Å": {"r²SCAN": 0.654, "LDA": 0.647, "PBE0": 0.656, "ωB97M-V": 0.655, "Hartree–Fock": 0.685, "MP2": 0.656, "CCSD(T)": 0.657, "ZBL": 1.557, "Kr–C": 1.787, "Molière": 1.937}, "formulas'_errors_in_%_of_r²SCAN's_distance": {"ZBL": 138.0, "Kr–C": 173.2, "Molière": 196.2}, "of_the_methods_but_Hartree–Fock": {"spread_in_%_of_r²SCAN's_distance": 1.6, "against_ZBL": "all stop the atoms closer together"}}, {"energy_eV": 3, "distance_Å": {"r²SCAN": 0.621, "LDA": 0.616, "PBE0": 0.623, "ωB97M-V": 0.622, "Hartree–Fock": 0.644, "MP2": 0.623, "CCSD(T)": 0.624, "ZBL": 1.151, "Kr–C": 1.315, "Molière": 1.431}, "formulas'_errors_in_%_of_r²SCAN's_distance": {"ZBL": 85.3, "Kr–C": 111.6, "Molière": 130.2}, "of_the_methods_but_Hartree–Fock": {"spread_in_%_of_r²SCAN's_distance": 1.3, "against_ZBL": "all stop the atoms closer together"}}, {"energy_eV": 10, "distance_Å": {"r²SCAN": 0.545, "LDA": 0.542, "PBE0": 0.546, "ωB97M-V": 0.545, "Hartree–Fock": 0.557, "MP2": 0.546, "CCSD(T)": 0.546, "ZBL": 0.784, "Kr–C": 0.889, "Molière": 0.941}, "formulas'_errors_in_%_of_r²SCAN's_distance": {"ZBL": 43.9, "Kr–C": 63.2, "Molière": 72.7}, "of_the_methods_but_Hartree–Fock": {"spread_in_%_of_r²SCAN's_distance": 0.8, "against_ZBL": "all stop the atoms closer together"}}, {"energy_eV": 30, "distance_Å": {"r²SCAN": 0.4365, "LDA": 0.4357, "PBE0": 0.4373, "ωB97M-V": 0.4367, "Hartree–Fock": 0.442, "MP2": 0.4371, "CCSD(T)": 0.4374, "ZBL": 0.521, "Kr–C": 0.582, "Molière": 0.588}, "formulas'_errors_in_%_of_r²SCAN's_distance": {"ZBL": 19.3, "Kr–C": 33.3, "Molière": 34.7}, "of_the_methods_but_Hartree–Fock": {"spread_in_%_of_r²SCAN's_distance": 0.4, "against_ZBL": "all stop the atoms closer together"}}, {"energy_eV": 100, "distance_Å": {"r²SCAN": 0.2952, "LDA": 0.2949, "PBE0": 0.2955, "ωB97M-V": 0.2953, "Hartree–Fock": 0.2972, "MP2": 0.2955, "CCSD(T)": 0.2956, "ZBL": 0.3049, "Kr–C": 0.3313, "Molière": 0.3249}, "formulas'_errors_in_%_of_r²SCAN's_distance": {"ZBL": 3.3, "Kr–C": 12.2, "Molière": 10.1}, "of_the_methods_but_Hartree–Fock": {"spread_in_%_of_r²SCAN's_distance": 0.3, "against_ZBL": "all stop the atoms closer together"}}, {"energy_eV": 300, "distance_Å": {"r²SCAN": 0.1719, "LDA": 0.1718, "PBE0": 0.172, "ωB97M-V": 0.172, "Hartree–Fock": 0.1726, "MP2": 0.172, "CCSD(T)": 0.1721, "ZBL": 0.1675, "Kr–C": 0.1786, "Molière": 0.1737}, "formulas'_errors_in_%_of_r²SCAN's_distance": {"ZBL": -2.6, "Kr–C": 3.9, "Molière": 1.0}, "of_the_methods_but_Hartree–Fock": {"spread_in_%_of_r²SCAN's_distance": 0.2, "against_ZBL": "all stop the atoms farther apart"}}, {"energy_eV": 1000, "distance_Å": {"r²SCAN": 0.0765, "LDA": 0.0765, "PBE0": 0.0765, "ωB97M-V": 0.0765, "Hartree–Fock": 0.0766, "MP2": 0.0765, "CCSD(T)": 0.0765, "ZBL": 0.0753, "Kr–C": 0.0791, "Molière": 0.0762}, "formulas'_errors_in_%_of_r²SCAN's_distance": {"ZBL": -1.6, "Kr–C": 3.4, "Molière": -0.4}, "of_the_methods_but_Hartree–Fock": {"spread_in_%_of_r²SCAN's_distance": 0.0, "against_ZBL": "all stop the atoms farther apart"}}]}, "momentum_transfer_cross_section": {"about": "The classical scattering integral of 1 − cos θ over the impact area, at that energy in the centre-of-mass frame, by our own quadrature. A calculated curve counts only where it's positive, so the pair's attraction is left out. The nuclear stopping is the energy that the moving atom loses to one at rest, integrated over the impact area, and so is that area times half its loss in a head-on collision. It's for the elements' mean masses, and leaves out electronic stopping.", "values": [{"energy_eV": 100, "area_Å²": {"r²SCAN": 0.373, "LDA": 0.372, "PBE0": 0.374, "ωB97M-V": 0.373, "Hartree–Fock": 0.379, "MP2": 0.374, "CCSD(T)": 0.374, "ZBL": 0.438, "Kr–C": 0.532, "Molière": 0.526}, "formulas'_errors_in_%_of_r²SCAN's_area": {"ZBL": 17.4, "Kr–C": 42.6, "Molière": 41.1}, "nuclear_stopping": {"H on O": {"energy_in_the_laboratory_eV": 106, "eV_Å²": {"r²SCAN": 4.42, "ZBL": 5.19}}, "O on H": {"energy_in_the_laboratory_eV": 1687, "eV_Å²": {"r²SCAN": 70.2, "ZBL": 82.4}}}}, {"energy_eV": 300, "area_Å²": {"r²SCAN": 0.151, "LDA": 0.151, "PBE0": 0.151, "ωB97M-V": 0.151, "Hartree–Fock": 0.152, "MP2": 0.151, "CCSD(T)": 0.151, "ZBL": 0.15, "Kr–C": 0.174, "Molière": 0.167}, "formulas'_errors_in_%_of_r²SCAN's_area": {"ZBL": -0.9, "Kr–C": 15.3, "Molière": 10.5}, "nuclear_stopping": {"H on O": {"energy_in_the_laboratory_eV": 319, "eV_Å²": {"r²SCAN": 5.37, "ZBL": 5.32}}, "O on H": {"energy_in_the_laboratory_eV": 5062, "eV_Å²": {"r²SCAN": 85.2, "ZBL": 84.4}}}}, {"energy_eV": 1000, "area_Å²": {"r²SCAN": 0.0381, "LDA": 0.0381, "PBE0": 0.0381, "ωB97M-V": 0.0381, "Hartree–Fock": 0.0383, "MP2": 0.0382, "CCSD(T)": 0.0382, "ZBL": 0.0363, "Kr–C": 0.041, "Molière": 0.0385}, "formulas'_errors_in_%_of_r²SCAN's_area": {"ZBL": -4.7, "Kr–C": 7.5, "Molière": 1.1}, "nuclear_stopping": {"H on O": {"energy_in_the_laboratory_eV": 1063, "eV_Å²": {"r²SCAN": 4.52, "ZBL": 4.31}}, "O on H": {"energy_in_the_laboratory_eV": 16872, "eV_Å²": {"r²SCAN": 71.7, "ZBL": 68.3}}}}]}, "electronic_states": {"about": "In r²SCAN. The screening is the energy as a share of the bare nuclei's repulsion. The spin is the excess of electrons with one spin over those with the other, or 2S. Where S² is well over S(S + 1), the determinant mixes several spin states, and its spin needn't be the true ground state's. Other methods' spins are given where their lowest configuration's differs. A dipole is positive if the second atom's end is. The next configuration's energy is over the lowest's, and is given only where one that was run lies within 1 eV. It has to differ in its numbers of σ, π, δ or φ electrons, or of doubly filled orbitals.", "values": [{"distance_Å": 0.05, "screening": 0.754, "electrons": "6 σ, 3 π", "spin": 1, "S²": 0.75, "highest_filled_level_eV": -10.75, "dipole_D": -0.07, "next_configuration_eV": 0.88, "starts_tried": 5}, {"distance_Å": 0.07, "screening": 0.684, "electrons": "6 σ, 3 π", "spin": 1, "S²": 0.75, "highest_filled_level_eV": -10.63, "dipole_D": -0.15, "starts_tried": 6}, {"distance_Å": 0.1, "screening": 0.599, "electrons": "6 σ, 3 π", "spin": 1, "S²": 0.75, "highest_filled_level_eV": -10.35, "dipole_D": -0.31, "starts_tried": 6}, {"distance_Å": 0.125, "screening": 0.541, "electrons": "6 σ, 3 π", "spin": 1, "S²": 0.75, "highest_filled_level_eV": -10.08, "dipole_D": -0.45, "starts_tried": 5}, {"distance_Å": 0.15, "screening": 0.49, "electrons": "6 σ, 3 π", "spin": 1, "S²": 0.75, "highest_filled_level_eV": -9.83, "dipole_D": -0.59, "starts_tried": 5}, {"distance_Å": 0.2, "screening": 0.398, "electrons": "6 σ, 3 π", "spin": 1, "S²": 0.75, "highest_filled_level_eV": -9.42, "dipole_D": -0.82, "starts_tried": 5}, {"distance_Å": 0.25, "screening": 0.319, "electrons": "6 σ, 3 π", "spin": 1, "S²": 0.75, "highest_filled_level_eV": -9.15, "dipole_D": -0.98, "starts_tried": 5}, {"distance_Å": 0.3, "screening": 0.25, "electrons": "6 σ, 3 π", "spin": 1, "S²": 0.75, "highest_filled_level_eV": -8.97, "dipole_D": -1.1, "starts_tried": 5}, {"distance_Å": 0.35, "screening": 0.192, "electrons": "6 σ, 3 π", "spin": 1, "S²": 0.75, "highest_filled_level_eV": -8.83, "dipole_D": -1.19, "starts_tried": 5}, {"distance_Å": 0.4, "screening": 0.144, "electrons": "6 σ, 3 π", "spin": 1, "S²": 0.75, "highest_filled_level_eV": -8.71, "dipole_D": -1.25, "starts_tried": 5}, {"distance_Å": 0.45, "screening": 0.104, "electrons": "6 σ, 3 π", "spin": 1, "S²": 0.75, "highest_filled_level_eV": -8.61, "dipole_D": -1.3, "starts_tried": 5}, {"distance_Å": 0.5, "screening": 0.0713, "electrons": "6 σ, 3 π", "spin": 1, "S²": 0.75, "highest_filled_level_eV": -8.51, "dipole_D": -1.35, "starts_tried": 5}, {"distance_Å": 0.6, "screening": 0.0239, "electrons": "6 σ, 3 π", "spin": 1, "S²": 0.75, "highest_filled_level_eV": -8.33, "dipole_D": -1.42, "starts_tried": 5}, {"distance_Å": 0.7, "screening": -0.00638, "electrons": "6 σ, 3 π", "spin": 1, "S²": 0.75, "highest_filled_level_eV": -8.15, "dipole_D": -1.48, "starts_tried": 5}, {"distance_Å": 0.8, "screening": -0.0249, "electrons": "6 σ, 3 π", "spin": 1, "S²": 0.75, "highest_filled_level_eV": -7.98, "dipole_D": -1.54, "starts_tried": 5}]}, "convergence_with_the_basis": [{"distance_Å": 0.05, "r²SCAN_eV": {"double_zeta": 1738.4, "triple_zeta": 1738.0, "quadruple_zeta": 1737.9}, "triple_over_quadruple_in_%": 0.0}, {"distance_Å": 0.15, "r²SCAN_eV": {"double_zeta": 376.3, "triple_zeta": 375.9, "quadruple_zeta": 375.9}, "triple_over_quadruple_in_%": 0.0}, {"distance_Å": 0.45, "r²SCAN_eV": {"double_zeta": 26.81, "triple_zeta": 26.55, "quadruple_zeta": 26.49}, "triple_over_quadruple_in_%": 0.2}, {"distance_Å": 0.6, "r²SCAN_eV": {"double_zeta": 4.741, "triple_zeta": 4.583, "quadruple_zeta": 4.543}, "triple_over_quadruple_in_%": 0.9}], "against_VASP": {"about": "How close VASP's PAW files can come. These are other runs than those above: r²SCAN without spin and with Fermi smearing of 0.3 eV, for the pair and its atoms, so that both codes treat spin and occupations alike. The values are free energies. VASP had its PBE-made files, a cubic box of 11 Å and the stated cutoff. Its error is against PySCF with all electrons, and includes those of its frozen cores, its overlapping spheres, its cutoff and its box, and that of PySCF's basis. The box's reached 3.5% in tests with Cs, at 3 eV. VASP's error is given as a percentage only where the all-electron repulsion is over 3 eV. A null is a run that didn't converge or finish, as VASP's may not where its spheres overlap far.", "values": [{"distance_Å": 0.2, "all_electrons_eV": 227.5, "VASP_eV": {"H and O at 400 eV": 239.1, "H_h_GW and O_h_GW at 900 eV": 231.8}, "error_in_%": {"H and O at 400 eV": 5.1, "H_h_GW and O_h_GW at 900 eV": 1.9}}, {"distance_Å": 0.25, "all_electrons_eV": 144.9, "VASP_eV": {"H and O at 400 eV": 157.4, "H_h_GW and O_h_GW at 900 eV": 150.5}, "error_in_%": {"H and O at 400 eV": 8.6, "H_h_GW and O_h_GW at 900 eV": 3.8}}, {"distance_Å": 0.3, "all_electrons_eV": 94.03, "VASP_eV": {"H and O at 400 eV": 105.2, "H_h_GW and O_h_GW at 900 eV": 98.81}, "error_in_%": {"H and O at 400 eV": 11.9, "H_h_GW and O_h_GW at 900 eV": 5.1}}, {"distance_Å": 0.35, "all_electrons_eV": 61.16, "VASP_eV": {"H and O at 400 eV": 70.3, "H_h_GW and O_h_GW at 900 eV": 64.54}, "error_in_%": {"H and O at 400 eV": 15.0, "H_h_GW and O_h_GW at 900 eV": 5.5}}, {"distance_Å": 0.4, "all_electrons_eV": 39.32, "VASP_eV": {"H and O at 400 eV": 46.24, "H_h_GW and O_h_GW at 900 eV": 41.34}, "error_in_%": {"H and O at 400 eV": 17.6, "H_h_GW and O_h_GW at 900 eV": 5.1}}, {"distance_Å": 0.45, "all_electrons_eV": 24.54, "VASP_eV": {"H and O at 400 eV": 29.45, "H_h_GW and O_h_GW at 900 eV": 25.55}, "error_in_%": {"H and O at 400 eV": 20.0, "H_h_GW and O_h_GW at 900 eV": 4.1}}, {"distance_Å": 0.5, "all_electrons_eV": 14.41, "VASP_eV": {"H and O at 400 eV": 17.71, "H_h_GW and O_h_GW at 900 eV": 14.81}, "error_in_%": {"H and O at 400 eV": 22.9, "H_h_GW and O_h_GW at 900 eV": 2.8}}, {"distance_Å": 0.6, "all_electrons_eV": 2.553, "VASP_eV": {"H and O at 400 eV": 3.852, "H_h_GW and O_h_GW at 900 eV": 2.564}}, {"distance_Å": 0.7, "all_electrons_eV": -3.089, "VASP_eV": {"H and O at 400 eV": -2.65, "H_h_GW and O_h_GW at 900 eV": -3.103}}, {"distance_Å": 0.8, "all_electrons_eV": -5.637, "VASP_eV": {"H and O at 400 eV": -5.49, "H_h_GW and O_h_GW at 900 eV": -5.641}}, {"distance_Å": 0.9, "all_electrons_eV": -6.599, "VASP_eV": {"H and O at 400 eV": -6.531, "H_h_GW and O_h_GW at 900 eV": -6.599}}, {"distance_Å": 1.0, "all_electrons_eV": -6.742, "VASP_eV": {"H and O at 400 eV": -6.7, "H_h_GW and O_h_GW at 900 eV": -6.74}}, {"distance_Å": 1.1, "all_electrons_eV": -6.468, "VASP_eV": {"H and O at 400 eV": -6.446, "H_h_GW and O_h_GW at 900 eV": -6.466}}, {"distance_Å": 1.2, "all_electrons_eV": -5.993, "VASP_eV": {"H and O at 400 eV": -5.984, "H_h_GW and O_h_GW at 900 eV": -5.991}}]}, "run_times": ["a free atom's levels in PySCF, in r²SCAN and then Hartree–Fock, to choose its frozen core, 2 runs (1 atoms): 2 s each on 16 vCPUs (AMD EPYC).", "all-electron runs of a free atom in PySCF: a search of its configurations in r²SCAN, and then LDA, PBE0, ωB97M-V, Hartree–Fock, MP2 and CCSD(T), 2 runs (1 atoms): 5 to 9 s each on 16 vCPUs (AMD EPYC).", "all-electron runs of the pair at each distance in PySCF: a search of its configurations in r²SCAN, and then LDA, PBE0, ωB97M-V, Hartree–Fock, MP2 and CCSD(T) (2 atoms): 59 s on 16 vCPUs (AMD EPYC).", "a search of the pair's configurations, in all-electron Hartree–Fock in PySCF (2 atoms): 8 s on 16 vCPUs (Intel Xeon).", "all-electron r²SCAN single points without spin in PySCF, of the pair and its atoms (2 atoms): 10 s on 16 vCPUs (AMD EPYC)."]}